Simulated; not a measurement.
{"formula": "ScRhAuZn", "space_group": "I-4m2", "property": "plasma frequency and Fermi velocity", "method": {"name": "r²SCAN", "program": "The DFT code and BoltzTraP2 26.3.1", "known_error": "In our tests on 28 metals, its plasma frequencies missed the measured ones by 13% in the median and were mostly too high, most of all in the magnets Fe and FeSn, at 1.7 and 2.6 times the measured."}, "notes": ["BoltzTraP2 interpolated the bands from 301 irreducible k-points. The sums over the Fermi surface are at 300 K, without spin–orbit coupling. The plasma frequency is Drude's, unscreened. All electrons are taken to have one mean free path λ, which isn't calculated. Correlations that make electrons heavier are left out."], "structure": {"cell": {"a": 4.115, "c": 7.485}, "sites": [["Sc", "2a", 0, 0, 0], ["Rh", "2c", 0, 0.5, 0.25], ["Au", "2d", 0, 0.5, 0.75], ["Zn", "2b", 0, 0, 0.5]], "relaxed_in": "r²SCAN", "starting_structure": "a calculated one from the Alexandria database"}, "values": {"plasma_frequency_eV": 5.13, "rms_fermi_velocity_1e5_m_per_s": 7.14, "resistivity_times_mean_free_path_1e-16_ohm_m2": 13.6, "lowest_plasma_frequency_eV": 3.43, "highest_plasma_frequency_eV": 7.44, "resistivity_times_mean_free_path_along_best_axis_1e-16_ohm_m2": 6.5, "resistivity_times_mean_free_path_along_worst_axis_1e-16_ohm_m2": 30.1}, "ground_state": {"method": "r²SCAN", "program": "dft", "energy_above_hull_meV_per_atom": 69, "magnetic_order": "none"}, "notes_on_the_results": {"notes": ["The plasma frequency is 3.43 eV in the ab plane and 7.44 along c, with a root mean square of 5.13. On their own k-mesh, these sums have 0.31 states per eV and atom at the Fermi level.", "The resistivity times λ is 30.1 × 10⁻¹⁶ Ω m² in the ab plane and 6.50 along c, with a harmonic mean of 13.6."]}, "run_times": {"this_property": ["r²SCAN single point with band energies, 3 runs (4 atoms, 800 k-points): from 13 s (bands at 114 k-points) to 18 s (bands at 320 k-points) on 4 vCPUs (AMD EPYC), summing to 48 s.", "BoltzTraP2, band interpolation and Boltzmann transport, 2 runs (4 atoms, 3 bands): 8 s (114 irreducible k-points) and 8 s (301 irreducible k-points) on 4 vCPUs (AMD EPYC).", "Together these used 4.3 vCPU-minutes."]}}